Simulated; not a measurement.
{"formula": "CuNi4InSe8", "space_group": "F-43m", "property": "magnetic ground state among collinear orders", "method": {"name": "r²SCAN", "program": "dft", "known_error": "On metals of V to Ni other than oxides and halides in our tests, it told rightly whether a magnet has a net moment or is an antiferromagnet in 82 of 96, made strong magnets' net moments 14% too large on average, and gave moments to 13 of 22 that have no magnetic order. Its competing phases and elements may have used any of our builds. Put on one zero, their energies agreed within 0.13 meV per atom in nine of ten, but about one magnetic run in fifty ended in another state."}, "notes": ["The moments are spins alone, and a site's is that within a sphere whose radius is about 0.4 of its atom's shortest bond.", "A label such as Se1 counts that element's sites, in the structure's order.", "The polarisation is averaged over about 0.1 eV.", "Without a U, r²SCAN can turn an insulating sulfide or selenide with moments into a metal, as r²SCAN did GaV₄S₈ in our tests, though most such metals had no gap in HSE06 either.", "r²SCAN can give a metal moments that are too large, or that the real one lacks, and can choose the wrong order."], "caution": "Some of these results are doubtful; see the notes after them.", "structure": {"cell": {"a": 10.366}, "sites": [["Cu", "4a", 0, 0, 0], ["Ni", "16e", 0.6278, 0.6278, 0.6278], ["In", "4c", 0.25, 0.25, 0.25], ["Se", "16e", 0.3918, 0.3918, 0.3918], ["Se", "16e", 0.8644, 0.8644, 0.8644]], "relaxed_in": "r²SCAN", "starting_structure": "a calculated one from the Open Quantum Materials Database"}, "values": {"magnetic_order": "ferromagnetic", "kind_of_order_is_decided_in_this_method": true, "net_moment_μB_per_formula_unit": 4.0, "magnetisation_T": 0.17, "site_moments_μB": {"Cu": -0.08, "Ni": 0.92, "In": 0.03, "Se1": 0.04}, "spin_polarisation_at_fermi_level_percent": 100, "whole_band_gap_of_the_insulating_spin_eV": 0.34, "list_of_orders": [{"order": "parallel spins", "energy_meV_per_magnetic_atom": 0}, {"order": "spins opposed in 2/3 of the Ni–Ni pairs at 3.58 Å, none at 3.75 Å and 2/3 at 6.35 Å", "energy_meV_per_magnetic_atom": 24}, {"order": "spins opposed in 2/3 of the Ni–Ni pairs at 3.58 Å, 2/3 at 3.75 Å and 2/3 at 6.35 Å", "energy_meV_per_magnetic_atom": 29}, {"order": "spins opposed in half of the Ni–Ni pairs at 3.58 Å, none at 3.75 Å and half at 6.35 Å", "energy_meV_per_magnetic_atom": 34}]}, "ground_state": {"method": "r²SCAN", "program": "dft", "energy_above_hull_meV_per_atom": 51}, "notes_on_the_results": {"notes": ["By their coarse meshes of k-points, the list's energies can be several meV off.", "This is the lowest state found from seven collinear starts. The list's distances and energies, per Ni, are from rougher runs with fewer k-points, on the structure relaxed from parallel spins. With the two compared states relaxed and with the full k-points, the best other state lies 22 meV per Ni higher. The list leaves out further states, from +49 up.", "The Ni ions lie on a symmetry axis and, by a rough count from the net moment, may have their d level partly filled, and no run started from a Jahn–Teller distortion that alternates from ion to ion. So r²SCAN could have missed a gap that needs such a distortion, or an order of the orbitals or charges.", "It is a half-metal, with its gap in the minority spin."]}}